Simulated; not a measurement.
{"step": "Ta(NH3)Cl2* → TaCl2* + NH3*", "face": "ε-TaN(10-11)", "about": "Part of a network of reactions for the thermal atomic layer deposition of TaN on itself. The slab was cut from the crystal at rev-vdW-DF2's lattice (a = 5.210, c = 2.913 Å), and is 9.2 Å thick, with its lowest 58% of atoms held and N outermost. In rev-vdW-DF2 it had the lowest surface energy of 12 endings with the film's own formula, of 4 low-index faces that aren't polar, each in its smallest cell. In rev-vdW-DF2's tests of this slab with Cl, CO and an adatom, a finer k-mesh than the energies' moved an energy of adsorption by up to 0.02 eV (0.7%), a wider cell (where the site was the same) by 0.006 eV (0.3%), and more held layers by 0.03 eV (1.1%), where the percentages are of those energies' mean size. Vibrations are taken on a rigid slab, so by the reduced mass the stretch of a bond to one of its N, other than H's, can be a quarter or more too low. The film is taken to be this form of the crystal, though it may grow in another, or be amorphous.", "method": "Plane-wave PAW DFT in our DFT code. rev-vdW-DF2 made the structures and vibrations, from starts that learned potentials proposed, and r²SCAN+rVV10, optB88-vdW and RPBE are single points on those structures. optB88-vdW is close kin to rev-vdW-DF2, so their agreement shows little, and RPBE has no dispersion, so it binds large fragments too weakly. A star marks what is adsorbed. Each fragment is alone in its cell on a clean face, where a film that grows is crowded and rough. Energies are electronic, with no zero-point energy unless they say so. The slab is Ta48N48, with its lowest 56 atoms held, in a cell of 1.12 nm² by 25 Å, with a dipole correction. Its k-mesh is 2×2 shifted for structures and 3×3 shifted for energies, which are extrapolated from a Gaussian smearing of 0.2 eV. Each energy had a search for lower electronic states. rev-vdW-DF2's also tested for a magnet, and the other methods have spin only where it found one. Wavenumbers are with the slab held still, so by the reduced mass the stretch of a bond to one of its atoms is too low, by up to about half where that atom is much the lighter. Reactants and products are each at their lowest found, and apart, from runs that aren't among those timed here. Atoms count as bonded within 1.22 times the sum of their covalent radii plus 0.1 Å, and hollows of different stacking aren't told apart.", "search": "The learned potential PET-MAD began 18 scans and 40 guesses with the bonds half made, and refined the lowest, which it also tried at 24 other places. Another learned potential climbed from 32 copies of the lowest tops. DFT tried 1 of the lowest paths, and a lower one may exist. Moves between sites and conformers are taken to be faster than the step. One calculator jumped between all these structures, which is the likely cause of any warning on its trajectory's energy.", "known_errors": ["Against 15 barriers of small molecules on Ru, Rh, Ir and NiAl, derived from measurements (three are those of functionals that match molecular beams, one of them RPBE), the mean absolute error was 0.41 eV (46% of the mean size) in rev-vdW-DF2, 0.50 (55%) in r²SCAN+rVV10, 0.35 (39%) in optB88-vdW and 0.16 (18%) in RPBE. On average rev-vdW-DF2 put the 7 from the gas 0.56 eV (77%) too low, the 5 splittings on the surface 0.29 eV (31%) too low and the 3 recombinations 0.28 eV (22%) too high. In rev-vdW-DF2, 29 differences between them of over 0.2 eV (0.87 on average) were 58% off, and 86% had the right sign. So rev-vdW-DF2 missed our pass mark (0.2 eV and 25%, with differences under 50% off and 85% right in sign). RPBE met it. Trends between faces are barely tested. No measured case had a halogen, a precursor or a large ligand, or was on Mo or a silicide.", "In all 26 whole reactions that were checked against tabulated enthalpies (of metal halides, carbonyls and RuO₄), all four methods put the way from the gaseous precursor to the film too far uphill, by a mean 1.6 to 1.9 eV a molecule (47% to 57% of the mean size). Their spread doesn't show this error, and how it's shared among the steps is unknown.", "A random 162 steps were searched again on PET-MAD alone, about three times as hard and from another seed. In rev-vdW-DF2 its top was over 0.1 eV lower (about 14% of a typical barrier) in 24, and that much higher in 11. Only 10 of the lower ones were converged saddles that lead to the products, and those were at most 0.5 eV lower.", "As a test of the program alone, VASP made r²SCAN+rVV10 single points on the same structures for 1099 steps of smaller fragments without spin. Its barriers differed from our DFT code's by a mean 0.004 eV (0.6% of their mean size), and by at most 0.03."], "outcome": "The top is a saddle that was converged on DFT's forces, with a negative curvature along its mode. DFT relaxations from its two sides gave the structures before and after it. Those could stop at 0.05 eV/Å, so either may be a shelf and no true minimum.", "top_above_the_reactants_eV": {"rev-vdW-DF2": 0.42, "r²SCAN+rVV10": 0.42, "optB88-vdW": 0.42, "RPBE": 0.48, "range": "0.06 eV, 14% of their mean size (0.00 eV without RPBE)"}, "reaction_energy_eV": {"rev-vdW-DF2": -0.47, "r²SCAN+rVV10": -0.49, "optB88-vdW": -0.48, "RPBE": -0.48, "range": "0.02 eV, 4% of their mean size (0.02 eV without RPBE)", "signs": "agree"}, "rates": {"about": "By transition-state theory, at kT/h over the highest in free energy of the top and the two sides, with no tunnelling, diffusion or count of equivalent paths. Where two fragments meet, a constant is per site, and is to be multiplied by both coverages. The adsorbate's atoms vibrate harmonically on a rigid slab, with imaginary modes and those under 50 cm⁻¹ raised to that, which understates the entropy of what is loosely bound.", "°C": [200, 300, 400], "forward": {"rev-vdW-DF2_zero_point_change_to_the_top_eV": -0.03, "rev-vdW-DF2_prefactor_over_the_top_at_300_°C_per_s": "2.0e+12", "log10_rate_constant_per_s": {"rev-vdW-DF2": [8.1, 8.8, 9.4], "r²SCAN+rVV10": [8.1, 8.8, 9.4], "optB88-vdW": [8.1, 8.9, 9.4], "RPBE": [7.5, 8.3, 8.9], "range": [0.6, 0.6, 0.5], "range_without_RPBE": [0.0, 0.1, 0.0]}}, "backward": {"rev-vdW-DF2_zero_point_change_to_the_top_eV": -0.02, "rev-vdW-DF2_prefactor_over_the_top_at_300_°C_per_s": "7.6e+11", "log10_rate_constant_per_s": {"rev-vdW-DF2": [2.6, 4.2, 5.4], "r²SCAN+rVV10": [2.4, 4.0, 5.2], "optB88-vdW": [2.5, 4.2, 5.3], "RPBE": [1.9, 3.6, 4.9], "range": [0.7, 0.6, 0.5], "range_without_RPBE": [0.2, 0.2, 0.2]}}}, "in_rev-vdW-DF2": {"apart": {"Ta(NH3)Cl2*": "Ta to 2 N and 4 Ta; Cl to 1 Ta", "TaCl2*": "Ta to 2 N and 4 Ta; Cl to 1 Ta", "NH3*": "N to 1 Ta"}, "along_the_path": {"before": {"eV_against_the_top_on_the_structures_mesh": -0.4, "parting_Ta1–N4_Å": 2.34, "bonded": "Ta to 2 N and 4 Ta; Cl to 1 Ta"}, "top": {"eV_against_the_top_on_the_structures_mesh": 0.0, "parting_Ta1–N4_Å": 2.91, "bonded": "Ta to 2 N and 4 Ta; Cl to 1 Ta; N to 1 Ta"}, "after": {"eV_against_the_top_on_the_structures_mesh": -0.04, "parting_Ta1–N4_Å": 3.38, "bonded": "Ta to 2 N and 4 Ta; Cl to 1 Ta; N to 1 Ta"}}, "at_the_top": {"bonds_to_the_slab_Å": {"Ta1–N(s)": [1.93, 2.07], "Ta1–Ta(s)": [2.79, 3.06, 3.07, 3.44], "Cl2–Ta(s)": [2.5], "N4–Ta(s)": [2.53]}, "own_bonds_Å": {"Ta1–Cl2": 2.53, "Ta1–Cl3": 2.37, "N4–H5": 1.03, "N4–H6": 1.03, "N4–H7": 1.03}, "bader_charge_e": 0.42, "bader_charges_e": {"Ta1": 1.66, "Cl2": -0.64, "Cl3": -0.64, "N4": -1.13, "H5": 0.4, "H6": 0.39, "H7": 0.39}, "work_function_eV": {"clean": 4.28, "with_it": 4.35}, "d_band_centre_of_the_bonded_atoms_when_clean_eV": 0.95, "largest_move_of_a_slab_atom_Å": 0.16, "wavenumbers_cm-1": "83i 60 83 93 118 154 164 190 201 220 247 275 330 567 602 1198 1540 1603 3230 3347 3423", "structure_Å": "Ta1 0.00 0.00 1.03; Cl2 2.33 0.14 2.00; Cl3 -0.90 0.13 3.22; N4 0.66 2.74 1.74; H5 0.30 3.70 1.78; H6 1.65 2.73 2.03; H7 0.12 2.23 2.46; Ta(s) -1.54 0.30 -1.27; Ta(s) 0.46 -2.36 -0.86; Ta(s) 0.46 2.90 -0.77; N(s) 0.58 0.84 -0.78; Ta(s) 2.67 0.18 -0.47; N(s) -1.10 -1.32 0.15"}}, "run_times": ["a search for a fragment's poses with the learned potential PET-MAD (103 atoms): 659 s on 16 vCPUs (Intel Xeon).", "a search for a step's saddles with the learned potential PET-MAD (103 atoms): 1,513 s on 16 vCPUs (AMD EPYC).", "rev-vdW-DF2 search for a saddle and its ends in our DFT code, with the learned potential PET-MAD choosing the steps (103 atoms): 658 s on 16 vCPUs (AMD EPYC).", "rev-vdW-DF2 relaxation of a slab in our DFT code (96 atoms): 72 s on 16 vCPUs (AMD EPYC).", "rev-vdW-DF2 single point on a slab in our DFT code, with a search for lower electronic states, 3 runs (96 to 103 atoms): 51 to 1,101 s each on 16 vCPUs (Intel Xeon).", "r²SCAN+rVV10 single point on a slab in our DFT code, with a search for lower electronic states, 2 runs (96 to 103 atoms): 514 to 1,083 s each on 16 vCPUs (Intel Xeon).", "optB88-vdW single point on a slab in our DFT code, with a search for lower electronic states, 2 runs (96 to 103 atoms): 78 to 209 s each on 16 vCPUs (AMD EPYC, Intel Xeon).", "RPBE single point on a slab in our DFT code, with a search for lower electronic states, 2 runs (96 to 103 atoms): 153 to 179 s each on 16 vCPUs (Intel Xeon).", "searches for saddles and their ends with a learned potential, and not DFT (103 atoms): 23 s on one shared H100.", "rev-vdW-DF2 force constants of an adsorbate by finite differences in our DFT code, 2 runs (103 atoms): 1,008 to 1,968 s each on 16 vCPUs (AMD EPYC, Intel Xeon)."]}